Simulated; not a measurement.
{"formula": "AgCuZnSnSe4", "space_group": "I-4", "property": "spin–orbit splittings at the band edges", "method": {"name": "r²SCAN with spin–orbit coupling", "program": "dft", "known_error": "In our tests on 11 semiconductors with no atom heavier than tellurium, r²SCAN's split-off energies were typically 5% under the measured ones (in Carrier and Wei, arXiv:cond-mat/0403409), while its gaps are usually too narrow, and its spin splittings have had only one test against measurement (Sakano et al., arXiv:1205.3005)."}, "notes": ["The bands, and so the gap, were made self-consistent with spin–orbit coupling, with no atom moved.", "The remaining notes are on the crystal's structure and ground state.", "The ground state's two gaps alone don't show whether spin–orbit coupling has inverted the bands.", "r²SCAN+rVV10 puts Cu's and Ag's filled d levels too high, so such a compound's gap is typically 0.6 to 1.1 eV too narrow, and can close."], "caution": "Some of these results are doubtful; see the notes after them.", "structure": {"cell": {"a": 5.806, "c": 11.521}, "sites": [["Ag", "2a", 0, 0, 0], ["Cu", "2c", 0, 0.5, 0.25], ["Zn", "2b", 0, 0, 0.5], ["Sn", "2d", 0, 0.5, 0.75], ["Se", "8g", 0.2257, 0.2497, 0.3726]], "relaxed_in": "r²SCAN+rVV10", "starting_structure": "a calculated one from the Open Quantum Materials Database"}, "values": {"r²SCAN_gap_without_the_coupling_eV": 0.13, "r²SCAN_gap_with_the_coupling_eV": 0.1, "valence_top_at": "Γ", "conduction_bottom_at": "Γ", "valence_spin_splitting_meV": 1, "valence_spin_splitting_coefficient_α_eV_Å": 0.15, "conduction_spin_splitting_meV": 2, "conduction_spin_splitting_coefficient_α_eV_Å": 0.46}, "measured": ["Measured on ZnCuAgSnSe4 (alloy, I-4): band gap 1.12 eV (film)."], "ground_state": {"method": "r²SCAN+rVV10", "program": "dft", "energy_above_hull_meV_per_atom": 21, "magnetic_order": "none"}, "notes_on_the_results": {"notes": ["r²SCAN's gap with the coupling, 0.10 eV, is well under HSE06's with spin–orbit coupling, 0.71, which can make the spin splittings many times too large.", "Without the coupling, the valence edge at Γ has three levels within 79 meV. With it, the second pair of levels there lies 57 meV lower than the first, and the third 203 meV lower. The closest fit to one threefold level has a split-off energy of 164 meV. That doesn't count as a value, since the coupling may have carried them past the other edge.", "Without the coupling, the conduction edge isn't a threefold level that lies clear of the other bands, so it gets no split-off energy.", "Spins at the valence edge: the band's two branches lie within 1 meV of each other. Near Γ they part by 2αk, with a linear coefficient α of 0.15 eV Å across [0 0 1] and next to nothing along it. The spins turn the opposite way to k as k goes round the point, in Dresselhaus's pattern. Their component along any one axis makes up at most 50% of their squared length, with each direction of k weighted by its splitting squared.", "Spins at the conduction edge: the band's two branches lie 1.9 meV apart. Near Γ they part by 2αk, with a linear coefficient α of 0.46 eV Å across [0 0 1] and next to nothing along it. The spins turn the opposite way to k as k goes round the point, in Dresselhaus's pattern. Their component along any one axis makes up at most 50% of their squared length, with each direction of k weighted by its splitting squared."]}, "run_times": {"this_property": ["r²SCAN single point, 2 runs (8 atoms): 7 s (4×4×4 k-mesh) and 9 s (200 k-points) on 4 vCPUs (AMD EPYC).", "r²SCAN single point with band energies, 3 runs (8 atoms, 128 k-points): from 12 s (bands at 3 k-points) to 31 s (bands at 97 k-points) on 4 vCPUs (AMD EPYC), summing to 58 s.", "r²SCAN+SOC single point with band energies (8 atoms, 75 k-points, with a search for the band edges): 57 s on 16 vCPUs (AMD EPYC).", "Together these used 20 vCPU-minutes."]}}